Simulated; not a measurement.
{"what": "Modifying a surface, as before an etch: NH₂ replaced by Cl, on a rearranged form of α-cristobalite SiO₂(101) with NH₂", "coverage": "2 exchanges in the cell, which is 1.2 per nm², or 1/2 for each (1×1) cell of the unreconstructed face", "series": "The coverage changes, through 1, 2, 4, 6 and 8 in the cell.", "method": "Plane-wave PAW DFT in our DFT code, with a smooth cutoff centred on 570 eV, a Γ-centred 2×2 mesh, a dipole correction, and Gaussian smearing of 0.02 eV, extrapolated to zero. Slabs and gases were relaxed in r²SCAN+rVV10. RPBE, rev-vdW-DF2 and HSE06 are single points on the r²SCAN+rVV10 structures and lattice, and of those only rev-vdW-DF2 has dispersion. The cell keeps the untreated lattice, so a modified layer can be strained. Energies have no zero-point, thermal or spin–orbit terms, and none is a barrier. Each slab's energy had a search for lower electronic states, spin-polarised ones included (a lighter one in HSE06). Each gas is the lowest of a few shapes, in each functional's own lowest spin, which needn't be the measured ground state.", "starting_surface": "H₂₄N₈O₅₆Si₃₂, over 163.2 Å². The slab was cut from the bulk crystal, with two sheets of tetrahedra. Its lowest layers are held at the bulk's places, and their cut bonds are capped with H. Its top was annealed with the learned potential PET-MAD-S 1.6, and r²SCAN+rVV10 then chose among several forms. Its top sheet keeps the crystal's tilts. In r²SCAN+rVV10 another pattern of tilts is lower, by 9 meV for each NH₂. All that, and any count in its name, describes the surface as it was first made. A further search with nothing added, on learned potentials and then in DFT, found a rearranged form, which is the start here. Its energy against the first, in eV a cell, is -0.12 in r²SCAN+rVV10, +0.04 in RPBE and -0.10 in rev-vdW-DF2. Back bonds broken: none. New ones: none. A real surface needn't have this form.", "search": "Basin hopping with short anneals, on the learned potentials PET-MAD-XS and PET-MAD-S (1.6), which have no spin, tried 4,835 structures, with the added atoms on the surface, in its bonds and beneath it. The lowest from a search that began on the surface as it was first made was a start and a candidate too. The lowest structures with other added elements were also tried here, first on a learned potential. The surface's own atoms could move, but none was added or lost beyond the exchange, which fixes only the net composition. A structure didn't count if a molecule had come off (but for a hydride that hydrogen bonds hold), if two like added atoms had bonded, if one lay among the held atoms, or if it stood over 6 Å above the starting top. DFT calculated 9 of them and relaxed 7, with PET-MAD-S choosing the optimiser's steps. The lowest in this cell needn't be the real surface's form, nor one that it can reach.", "known_errors": "This surface's values haven't been checked against measurements. On elemental metals, r²SCAN+rVV10 overbound 14 measured adatoms by a mean 12% of their bonds (0.41 eV), and RPBE erred by 5%. Against nine measured enthalpies of reactions among main-group gases, the bare electronic energies were off by a mean 2% (0.16 eV) in r²SCAN+rVV10, 8% in RPBE, 5% in rev-vdW-DF2 and 2% in HSE06. Against four of tungsten's fluorides, which also lack spin–orbit coupling, r²SCAN+rVV10 overbound by a mean 7% (0.9 eV). Removal energies haven't been checked against measurements, and aren't etch rates. They can jump by several eV between coverages, with how well the hole heals. Of about 1,600 whose remaining atoms another calculation also reached, a fifth were over 10% lower with the rest in its lowest known form. RPBE's removal energies can be far below the others'. In one test each on Si, TiN and HfO₂, relaxing the slabs in RPBE at its own volume raised them by 1, 5 and 19% (up to 0.65 eV), which closed under a fifth of that difference. A second search, twice as hard and from another seed, ended over 0.05 eV a cell above or below the first in 3 of 78 plain overlayers, and in 33 of 76 rebuilt layers. Those 33 differed by a median 3% of the mean reaction energy (0.04 eV), and four by over 10%. On the same structures and one k-point, VASP differed from our DFT code by a mean 0.7% in both 173 reaction energies (0.01 eV) and 100 removal energies (0.03 eV).", "lowest_structure_in_r²SCAN+rVV10": "The added atoms lie on the surface, and break none of its back bonds.", "reaction_energies_eV (negative is downhill)": [{"reaction": "NH₂(surface) + HCl(g) → Cl(surface) + NH₃(g)", "mean_from_the_starting_surface": {"r²SCAN+rVV10": -0.31, "RPBE": -0.41, "rev-vdW-DF2": -0.28, "HSE06": -0.31}, "methods_on_its_sign": "they agree", "mean_from_1_to_2_in_the_cell": {"r²SCAN+rVV10": -0.35, "RPBE": -0.5, "rev-vdW-DF2": -0.34, "HSE06": -0.36}}, {"reaction": "NH₂(surface) + 1/2 Cl₂(g) → Cl(surface) + 1/2 N₂(g) + H₂(g)", "mean_from_the_starting_surface": {"r²SCAN+rVV10": -0.27, "RPBE": -0.51, "rev-vdW-DF2": -0.3, "HSE06": -0.18}, "methods_on_its_sign": "they agree"}], "the_modified_layer": {"about": "All in r²SCAN+rVV10, as means over each group. For the surface's own atoms, two numbers are the values before and after the modification. Bonds are judged by distance. A back bond joins two of the starting surface's atoms, other than H and terminal groups, and counts as broken once it's 25% longer or another atom has gone into it. ICOHP (more negative for a stronger covalent bond, and not a bond energy) and the bond order ICOBI come from our DFT code's own, still provisional projection, and compare only between bonds of the same elements. Bader's charges are left out where their basins are in doubt. Löwdin's depend on the projection, and show only trends.", "added_atoms": [{"atoms": "2 Cl, bonded to 1 Si", "height_over_those_Å": 1.91, "Bader_charge_e": -0.8, "Löwdin_charge_e": -0.27, "Cl–Si": {"length_Å": 2.047, "ICOHP_eV": -7.83, "ICOBI": 0.86}}], "lowest_and_highest_added_atom_over_the_starting_top_Å": [-0.86, -0.49], "mean_distance_to_the_nearest_like_added_atom_Å": {"Cl": 3.75}, "the_surface's_atoms": [{"atoms": "2 Si, bonded to 1 Cl of the added atoms", "rise_Å": -0.03, "Bader_charge_e": [3.33, 3.3], "change_of_Löwdin_charge_e": -0.09, "back_bonds_an_atom": {"before": 3.0, "kept": 3.0}, "kept_back_bonds": {"to": "O", "length_Å": [1.622, 1.608], "ICOHP_eV": [-8.89, -8.97], "ICOBI": [0.746, 0.773]}}], "broken_back_bonds_in_the_cell": 0}, "levels_eV": {"about": "The edges are the highest filled and lowest empty levels on the mesh, from the vacuum over the top face. The whole slab's are often states of its untreated back, so the upper half's take only levels with a third or more of their weight above about the starting slab's middle, and can jump by 1 eV or more as a level crosses that share. They are a thin slab's, which may be surface states, and aren't the bulk's ionisation energy or electron affinity.", "edges": {"r²SCAN+rVV10": {"before": {"whole_slab": [-5.96, -0.47], "upper_half": [-5.96, -0.47]}, "after": {"whole_slab": [-6.15, -0.81], "upper_half": [-6.15, -0.81]}}, "HSE06": {"before": {"whole_slab": [-6.72, -0.58], "upper_half": [-6.72, -0.58]}, "after": {"whole_slab": [-6.92, -0.81], "upper_half": [-6.92, -0.81]}}}, "rise_of_the_vacuum_level_over_the_held_atoms'_potential": {"r²SCAN+rVV10": 0.67, "RPBE": 0.65, "rev-vdW-DF2": 0.65, "HSE06": 0.67}}, "other_structures": {"others_that_r²SCAN+rVV10_relaxed_to_within_0.01_to_0.2_eV_a_cell": 3}, "structure": {"about": "Relaxed in r²SCAN+rVV10, in Cartesian Å, and without its 56 deepest atoms.", "cell": [[12.857, 0.0, 0.0], [-2.052, 12.692, 0.0], [0.0, 0.0, 29.0]], "added": ["Cl 8.67 8.36 10.65", "Cl 4.95 8.01 10.27"], "others": ["H 0.08 5.45 11.10", "H 3.83 2.21 11.08", "H 5.53 11.18 10.87", "H 1.22 10.68 10.74", "H 8.71 4.15 10.72", "H 12.33 1.20 10.71", "H 2.25 1.91 10.61", "H 11.39 5.08 10.60", "H 3.91 11.35 10.55", "N 4.84 11.74 10.40", "N -0.50 5.17 10.32", "N 3.21 2.00 10.31", "H 8.62 5.71 10.19", "H 1.34 12.21 10.10", "H -0.37 2.72 10.06", "N 8.96 4.78 9.97", "N 1.52 11.22 9.94", "N -0.18 1.73 9.92", "O 1.06 6.87 8.87", "O 4.77 3.69 8.86", "O 8.52 0.53 8.86", "O 10.19 10.11 8.85", "Si 5.13 12.30 8.84", "Si -0.25 5.91 8.81", "Si 3.46 2.74 8.80", "Si 8.91 9.15 8.77", "O 7.58 9.98 8.41", "O 11.30 6.78 8.39", "O 2.16 3.61 8.38", "Si 8.76 4.21 8.38", "Si 1.32 10.59 8.38", "O 5.90 0.48 8.38", "Si 12.49 1.08 8.36", "Si 4.98 7.36 8.34", "O 2.15 9.20 8.27", "O 5.89 6.03 8.26", "O -1.54 12.42 8.26", "O 9.63 2.85 8.24", "O 7.24 3.82 7.94", "O -0.20 10.20 7.94", "O 10.98 0.65 7.93", "O 3.49 6.99 7.88", "Si 5.76 4.46 7.84", "Si 2.01 7.66 7.83", "Si 9.50 1.29 7.83", "Si -1.66 10.87 7.83", "O 9.08 7.95 7.71", "O 5.34 11.14 7.70", "O -0.06 4.79 7.65", "O 3.66 1.62 7.64", "O 5.61 8.51 7.40", "O 9.30 5.35 7.36", "Si 6.36 9.95 7.34", "O 1.88 11.69 7.33", "Si 10.10 6.75 7.32", "O 0.17 2.18 7.30", "Si 4.69 0.43 7.30", "Si 0.96 3.59 7.30"]}, "run_times": ["r²SCAN+rVV10 relaxation of the starting surface in our DFT code, with other functionals' single points, 2 runs (120 atoms): 847 to 1,599 s each on 16 vCPUs (AMD EPYC 9755, Intel Xeon).", "r²SCAN+rVV10 relaxations of a gas in our DFT code, with other functionals' single points, 5 runs (2 to 4 atoms): 29 to 291 s each on 8 vCPUs (AMD EPYC).", "r²SCAN+rVV10 relaxations with the treatment undone, in our DFT code (120 atoms): 531 s on 16 vCPUs (AMD EPYC).", "HSE06 single points in our DFT code, from r²SCAN+rVV10's states, 2 runs (116 to 120 atoms): 45 to 47 s each on one H100.", "basin hopping on the learned potentials PET-MAD-XS and PET-MAD-S (1.6), 3 runs (116 atoms): 1,469 to 1,722 s each on 16 vCPUs (AMD EPYC, Intel Xeon).", "r²SCAN+rVV10 relaxations of a coverage's candidates in our DFT code, with other functionals' single points (116 atoms): 1,883 s on 16 vCPUs (Intel Xeon).", "relaxations with a learned potential, and not DFT, 2 runs (116 atoms): 1 s each on one shared H100.", "a look for atoms to remove, on the learned potential PET-MAD-S (1.6): 2 s on 16 vCPUs (Intel Xeon)."]}